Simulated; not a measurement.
{"material": "amorphous Be₀.₇Sr₀.₃O₁ on GaN", "family": "amorphous insulators on GaN and silicon carbide", "design": {"channel": "GaN", "host": "Be", "guest": "Sr", "share": 0.3, "nitrogen": 0}, "what": "one periodic stack of amorphous Be₀.₇Sr₀.₃O₁ and GaN(0001), with two interfaces", "formula": "Be49Ga120Sr21H18N120O79", "method": "Quenched from the melt with the learned potential PET-MAD, and partly relaxed in r²SCAN with the channel's inner planes held. The barriers use this stack's line-up, HSE06 edges for the channel, and dielectric-dependent PBE0 edges for the vibrating glass. The channel is two mirrored halves, whose backs are capped with hydrogen and face each other across a gap.", "check_against_measurements": {"summary": "Barriers for holes were compared with 18 photoemission values from three groups, mostly of simple oxides on GaN. A change of insulator within one group's values was 0.63 eV off, against 1.03 eV for predicting no change, but among the metal oxides alone it was hardly better than predicting no change. Barriers for electrons failed the same check (1.6 eV off, no better than no change), and oxynitrides, the interface's own dipole and the other properties are unchecked.", "properties": {"barrier for holes": {"bar": "missed, with an error in a change of 0.63 eV, where 0.5 was allowed and predicting no change gives 1.03", "least_change_taken_as_resolved": "0.65 eV"}}, "failed": {"barrier for electrons": "an error in a change of 1.63 eV, against a bar of 0.50 and 1.60 for predicting no change"}}, "known_limit": "Against 12 measured cases on GaN and SiC, ten of this method's conduction edges were within about 0.8 eV, as often high as low. MgO's was about 3 eV too low, and that of an oxide of Al and Ti 1.5 eV too high. So a change in the barrier for electrons between insulators was no better than predicting none.", "caveats": ["By our own rule, a cell is partly crystallised if its cations' strongest Bragg peak is over half a perfect crystal's. Glassy ones have 0.15 to 0.4 of it, and some lie between.", "The hybrid's gaps of these glasses can miss those of real films by about 2 eV either way. Silica's is 9.9 eV against a measured 8.9 (Afanas'ev and Stesmans, 2000), and MgO's barriers on GaN are 2.3 eV for holes and 0.1 for electrons, against a measured 1.2 and 2.8 (Supardan and colleagues, 2019)."], "quench_ps": 13.8, "partly_crystallised": false, "strongest_bragg_peak_of_the_cations": 0.16, "barriers_ev": {"electrons": 2.277, "holes": 1.146}, "r2scan_gap_at_one_k_point_ev": 1.943, "largest_force_left_ev_angstrom": 0.167, "structure_from_learned_potential": {"lattice_angstrom": [[9.567, 5.524, 0.0], [-9.567, 5.524, 0.0], [0.0, 0.0, 48.123]], "sites_fractional": [["Ga", 0.005, 0.5037, 0.5828], ["Ga", 0.1744, 0.8354, 0.5824], ["Ga", 0.0006, 0.9986, 0.5831], ["Ga", 0.1676, 0.3366, 0.5824], ["Ga", 0.331, 0.6623, 0.5799], ["Ga", 0.3315, 0.1675, 0.5857], ["Ga", 0.4987, 0.5, 0.5811], ["Ga", 0.6691, 0.8292, 0.5795], ["Ga", 0.5066, 0.9987, 0.5843], ["Ga", 0.6679, 0.3342, 0.5853], ["Ga", 0.8289, 0.6622, 0.5831], ["Ga", 0.8385, 0.1655, 0.5828], ["N", 0.1694, 0.6681, 0.5678], ["N", 0.3425, 0.0063, 0.571], ["N", 0.1662, 0.1666, 0.5701], ["N", 0.3336, 0.4991, 0.5676], ["N", 0.5012, 0.8325, 0.569], ["N", 0.5, 0.3312, 0.5711], ["N", 0.6677, 0.6639, 0.568], ["N", 0.8351, 0.9971, 0.5689], ["N", 0.6696, 0.1676, 0.5715], ["N", 0.8337, 0.4984, 0.5703], ["N", 0.0006, 0.8303, 0.5712], ["N", 0.9992, 0.3338, 0.5697], ["Ga", 0.1665, 0.6667, 0.5282], ["Ga", 0.3352, 0.0016, 0.5298], ["Ga", 0.1672, 0.1669, 0.5294], ["Ga", 0.3332, 0.4996, 0.5279], ["Ga", 0.4998, 0.8337, 0.5285], ["Ga", 0.4999, 0.3322, 0.5298], ["Ga", 0.6669, 0.6659, 0.528], ["Ga", 0.8344, 0.0002, 0.5285], ["Ga", 0.6669, 0.1671, 0.5299], ["Ga", 0.8332, 0.4995, 0.5295], ["Ga", 0.9998, 0.8327, 0.5296], ["Ga", 0.0001, 0.3338, 0.5291], ["N", 0.0, 0.5, 0.5158], ["N", 0.1667, 0.8333, 0.5158], ["N", 0.0, 0.0, 0.5158], ["N", 0.1667, 0.3333, 0.5158], ["N", 0.3333, 0.6667, 0.5158], ["N", 0.3333, 0.1667, 0.5158], ["N", 0.5, 0.5, 0.5158], ["N", 0.6667, 0.8333, 0.5158], ["N", 0.5, 0.0, 0.5158], ["N", 0.6667, 0.3333, 0.5158], ["N", 0.8333, 0.6667, 0.5158], ["N", 0.8333, 0.1667, 0.5158], ["Ga", 0.0, 0.5, 0.4751], ["Ga", 0.1667, 0.8333, 0.4751], ["Ga", 0.0, 0.0, 0.4751], ["Ga", 0.1667, 0.3333, 0.4751], ["Ga", 0.3333, 0.6667, 0.4751], ["Ga", 0.3333, 0.1667, 0.4751], ["Ga", 0.5, 0.5, 0.4751], ["Ga", 0.6667, 0.8333, 0.4751], ["Ga", 0.5, 0.0, 0.4751], ["Ga", 0.6667, 0.3333, 0.4751], ["Ga", 0.8333, 0.6667, 0.4751], ["Ga", 0.8333, 0.1667, 0.4751], ["N", 0.1667, 0.6667, 0.4618], ["N", 0.3333, 1.0, 0.4618], ["N", 0.1667, 0.1667, 0.4618], ["N", 0.3333, 0.5, 0.4618], ["N", 0.5, 0.8333, 0.4618], ["N", 0.5, 0.3333, 0.4618], ["N", 0.6667, 0.6667, 0.4618], ["N", 0.8333, 1.0, 0.4618], ["N", 0.6667, 0.1667, 0.4618], ["N", 0.8333, 0.5, 0.4618], ["N", 0.0, 0.8333, 0.4618], ["N", 1.0, 0.3333, 0.4618], ["Ga", 0.1667, 0.6667, 0.4211], ["Ga", 0.3333, 1.0, 0.4211], ["Ga", 0.1667, 0.1667, 0.4211], ["Ga", 0.3333, 0.5, 0.4211], ["Ga", 0.5, 0.8333, 0.4211], ["Ga", 0.5, 0.3333, 0.4211], ["Ga", 0.6667, 0.6667, 0.4211], ["Ga", 0.8333, 1.0, 0.4211], ["Ga", 0.6667, 0.1667, 0.4211], ["Ga", 0.8333, 0.5, 0.4211], ["Ga", 0.0, 0.8333, 0.4211], ["Ga", 1.0, 0.3333, 0.4211], ["N", 0.0, 0.5, 0.4078], ["N", 0.1667, 0.8333, 0.4078], ["N", 0.0, 0.0, 0.4078], ["N", 0.1667, 0.3333, 0.4078], ["N", 0.3333, 0.6667, 0.4078], ["N", 0.3333, 0.1667, 0.4078], ["N", 0.5, 0.5, 0.4078], ["N", 0.6667, 0.8333, 0.4078], ["N", 0.5, 0.0, 0.4078], ["N", 0.6667, 0.3333, 0.4078], ["N", 0.8333, 0.6667, 0.4078], ["N", 0.8333, 0.1667, 0.4078], ["Ga", 0.0, 0.5, 0.3672], ["Ga", 0.1667, 0.8333, 0.3672], ["Ga", 0.0, 0.0, 0.3672], ["Ga", 0.1667, 0.3333, 0.3672], ["Ga", 0.3333, 0.6667, 0.3672], ["Ga", 0.3333, 0.1667, 0.3672], ["Ga", 0.5, 0.5, 0.3672], ["Ga", 0.6667, 0.8333, 0.3672], ["Ga", 0.5, 0.0, 0.3672], ["Ga", 0.6667, 0.3333, 0.3672], ["Ga", 0.8333, 0.6667, 0.3672], ["Ga", 0.8333, 0.1667, 0.3672], ["N", 0.1667, 0.6667, 0.3539], ["N", 0.3333, 1.0, 0.3539], ["N", 0.1667, 0.1667, 0.3539], ["N", 0.3333, 0.5, 0.3539], ["N", 0.5, 0.8333, 0.3539], ["N", 0.5, 0.3333, 0.3539], ["N", 0.6667, 0.6667, 0.3539], ["N", 0.8333, 1.0, 0.3539], ["N", 0.6667, 0.1667, 0.3539], ["N", 0.8333, 0.5, 0.3539], ["N", 0.0, 0.8333, 0.3539], ["N", 1.0, 0.3333, 0.3539], ["H", 0.3333, 1.0, 0.3327], ["H", 0.1667, 0.1667, 0.3327], ["H", 0.3333, 0.5, 0.3327], ["H", 0.5, 0.8333, 0.3327], ["H", 0.6667, 0.6667, 0.3327], ["H", 0.6667, 0.1667, 0.3327], ["H", 0.8333, 0.5, 0.3327], ["H", 0.0, 0.8333, 0.3327], ["H", 1.0, 0.3333, 0.3327], ["Ga", 0.0157, 0.5014, 0.0029], ["Ga", 0.1668, 0.8325, 0.0004], ["Ga", 0.0066, 0.0034, 0.9986], ["Ga", 0.1763, 0.3363, 0.9979], ["Ga", 0.3359, 0.6731, 0.0016], ["Ga", 0.3416, 0.1695, 0.0008], ["Ga", 0.5059, 0.5035, 0.9993], ["Ga", 0.6702, 0.8255, 0.9948], ["Ga", 0.504, 0.9965, 0.0022], ["Ga", 0.664, 0.3278, 0.0045], ["Ga", 0.8344, 0.6639, 0.0001], ["Ga", 0.8322, 0.1657, 0.9964], ["N", 0.1725, 0.6722, 0.0162], ["N", 0.3364, 0.0007, 0.0129], ["N", 0.1737, 0.169, 0.0132], ["N", 0.3372, 0.5042, 0.0122], ["N", 0.5096, 0.8321, 0.0131], ["N", 0.5008, 0.3367, 0.0146], ["N", 0.6695, 0.6662, 0.0135], ["N", 0.8343, 0.9983, 0.0097], ["N", 0.6703, 0.1631, 0.0149], ["N", 0.8391, 0.4963, 0.0129], ["N", 0.0, 0.8341, 0.013], ["N", 0.0037, 0.325, 0.0121], ["Ga", 0.1677, 0.6679, 0.0554], ["Ga", 0.3334, 1.0, 0.0539], ["Ga", 0.1671, 0.167, 0.0536], ["Ga", 0.3335, 0.5001, 0.0534], ["Ga", 0.5023, 0.8327, 0.0537], ["Ga", 0.4993, 0.3342, 0.0547], ["Ga", 0.6668, 0.6674, 0.0535], ["Ga", 0.8325, 0.9992, 0.052], ["Ga", 0.6681, 0.1656, 0.0547], ["Ga", 0.8347, 0.5006, 0.054], ["Ga", 0.9999, 0.8338, 0.0536], ["Ga", 0.0, 0.3304, 0.0533], ["N", 0.0, 0.5, 0.0673], ["N", 0.1667, 0.8333, 0.0673], ["N", 0.0, 0.0, 0.0673], ["N", 0.1667, 0.3333, 0.0673], ["N", 0.3333, 0.6667, 0.0673], ["N", 0.3333, 0.1667, 0.0673], ["N", 0.5, 0.5, 0.0673], ["N", 0.6667, 0.8333, 0.0673], ["N", 0.5, 0.0, 0.0673], ["N", 0.6667, 0.3333, 0.0673], ["N", 0.8333, 0.6667, 0.0673], ["N", 0.8333, 0.1667, 0.0673], ["Ga", 0.0, 0.5, 0.1079], ["Ga", 0.1667, 0.8333, 0.1079], ["Ga", 0.0, 0.0, 0.1079], ["Ga", 0.1667, 0.3333, 0.1079], ["Ga", 0.3333, 0.6667, 0.1079], ["Ga", 0.3333, 0.1667, 0.1079], ["Ga", 0.5, 0.5, 0.1079], ["Ga", 0.6667, 0.8333, 0.1079], ["Ga", 0.5, 0.0, 0.1079], ["Ga", 0.6667, 0.3333, 0.1079], ["Ga", 0.8333, 0.6667, 0.1079], ["Ga", 0.8333, 0.1667, 0.1079], ["N", 0.1667, 0.6667, 0.1212], ["N", 0.3333, 1.0, 0.1212], ["N", 0.1667, 0.1667, 0.1212], ["N", 0.3333, 0.5, 0.1212], ["N", 0.5, 0.8333, 0.1212], ["N", 0.5, 0.3333, 0.1212], ["N", 0.6667, 0.6667, 0.1212], ["N", 0.8333, 1.0, 0.1212], ["N", 0.6667, 0.1667, 0.1212], ["N", 0.8333, 0.5, 0.1212], ["N", 0.0, 0.8333, 0.1212], ["N", 1.0, 0.3333, 0.1212], ["Ga", 0.1667, 0.6667, 0.1619], ["Ga", 0.3333, 1.0, 0.1619], ["Ga", 0.1667, 0.1667, 0.1619], ["Ga", 0.3333, 0.5, 0.1619], ["Ga", 0.5, 0.8333, 0.1619], ["Ga", 0.5, 0.3333, 0.1619], ["Ga", 0.6667, 0.6667, 0.1619], ["Ga", 0.8333, 1.0, 0.1619], ["Ga", 0.6667, 0.1667, 0.1619], ["Ga", 0.8333, 0.5, 0.1619], ["Ga", 0.0, 0.8333, 0.1619], ["Ga", 1.0, 0.3333, 0.1619], ["N", 0.0, 0.5, 0.1752], ["N", 0.1667, 0.8333, 0.1752], ["N", 0.0, 0.0, 0.1752], ["N", 0.1667, 0.3333, 0.1752], ["N", 0.3333, 0.6667, 0.1752], ["N", 0.3333, 0.1667, 0.1752], ["N", 0.5, 0.5, 0.1752], ["N", 0.6667, 0.8333, 0.1752], ["N", 0.5, 0.0, 0.1752], ["N", 0.6667, 0.3333, 0.1752], ["N", 0.8333, 0.6667, 0.1752], ["N", 0.8333, 0.1667, 0.1752], ["Ga", 0.0, 0.5, 0.2159], ["Ga", 0.1667, 0.8333, 0.2159], ["Ga", 0.0, 0.0, 0.2159], ["Ga", 0.1667, 0.3333, 0.2159], ["Ga", 0.3333, 0.6667, 0.2159], ["Ga", 0.3333, 0.1667, 0.2159], ["Ga", 0.5, 0.5, 0.2159], ["Ga", 0.6667, 0.8333, 0.2159], ["Ga", 0.5, 0.0, 0.2159], ["Ga", 0.6667, 0.3333, 0.2159], ["Ga", 0.8333, 0.6667, 0.2159], ["Ga", 0.8333, 0.1667, 0.2159], ["N", 0.1667, 0.6667, 0.2292], ["N", 0.3333, 1.0, 0.2292], ["N", 0.1667, 0.1667, 0.2292], ["N", 0.3333, 0.5, 0.2292], ["N", 0.5, 0.8333, 0.2292], ["N", 0.5, 0.3333, 0.2292], ["N", 0.6667, 0.6667, 0.2292], ["N", 0.8333, 1.0, 0.2292], ["N", 0.6667, 0.1667, 0.2292], ["N", 0.8333, 0.5, 0.2292], ["N", 0.0, 0.8333, 0.2292], ["N", 1.0, 0.3333, 0.2292], ["H", 0.3333, 1.0, 0.2504], ["H", 0.1667, 0.1667, 0.2504], ["H", 0.3333, 0.5, 0.2504], ["H", 0.5, 0.8333, 0.2504], ["H", 0.6667, 0.6667, 0.2504], ["H", 0.6667, 0.1667, 0.2504], ["H", 0.8333, 0.5, 0.2504], ["H", 0.0, 0.8333, 0.2504], ["H", 1.0, 0.3333, 0.2504], ["O", 0.6866, 0.1617, 0.8767], ["Be", 0.9356, 0.0839, 0.6415], ["Be", 0.6341, 0.643, 0.7538], ["Be", 0.0241, 0.5271, 0.6525], ["Be", 0.5417, 0.765, 0.719], ["O", 0.6462, 0.8111, 0.6194], ["O", 0.0394, 0.5566, 0.619], ["Be", 0.2008, 0.9506, 0.7081], ["O", 0.2798, 0.7487, 0.8379], ["Be", 0.482, 0.0754, 0.7873], ["O", 0.2281, 0.3266, 0.9605], ["O", 0.0364, 0.3983, 0.6632], ["Sr", 0.4775, 0.361, 0.657], ["Be", 0.6485, 0.6989, 0.893], ["O", 0.4362, 0.0385, 0.8442], ["O", 0.0676, 0.5183, 0.9665], ["Sr", 0.8128, 0.3893, 0.8488], ["O", 0.7154, 0.1692, 0.8229], ["Be", 0.4215, 0.8558, 0.9485], ["O", 0.339, 0.9498, 0.7121], ["Be", 0.7333, 0.5338, 0.8905], ["O", 0.5161, 0.9977, 0.9633], ["Be", 0.2458, 0.2501, 0.8399], ["O", 0.5095, 0.87, 0.7373], ["Be", 0.1552, 0.4206, 0.808], ["O", 0.411, 0.6559, 0.7011], ["O", 0.5723, 0.9032, 0.8429], ["O", 0.7797, 0.6381, 0.6217], ["O", 0.3887, 0.3597, 0.915], ["O", 0.8708, 0.5186, 0.6603], ["Be", 0.5861, 0.4551, 0.7174], ["Be", 0.5222, 0.4285, 0.8464], ["Sr", 0.8519, 0.4508, 0.9476], ["O", 0.6002, 0.4318, 0.8729], ["Sr", 0.7775, 0.3754, 0.7431], ["O", 0.6054, 0.6425, 0.6644], ["O", 0.6917, 0.8368, 0.7046], ["O", 0.6249, 0.4976, 0.7487], ["Be", 0.6781, 0.2536, 0.8994], ["O", 0.3189, 0.4666, 0.661], ["Be", 0.15, 0.3606, 0.6525], ["O", 0.7972, 0.4187, 0.9], ["O", 0.8086, 0.8991, 0.829], ["O", 0.8089, 0.64, 0.9626], ["Be", 0.7148, 0.7287, 0.6871], ["O", 0.9377, 0.5775, 0.7152], ["O", 0.9728, 0.2972, 0.7291], ["Be", 0.2148, 0.508, 0.7655], ["Sr", 0.6591, 0.9389, 0.7851], ["O", 0.7124, 0.6339, 0.9134], ["Be", 0.4803, 0.9545, 0.715], ["O", 0.3671, 0.3633, 0.8579], ["O", 0.0718, 0.8608, 0.7274], ["Sr", 0.7886, 0.2514, 0.6644], ["Be", 0.6343, 0.6571, 0.6322], ["Be", 0.1437, 0.6457, 0.8237], ["O", 0.2261, 0.1011, 0.8408], ["Sr", 0.1501, 0.5627, 0.7057], ["O", 0.4356, 0.9199, 0.7951], ["O", 0.5885, 0.0092, 0.6896], ["O", 0.1506, 0.8008, 0.9631], ["Be", 0.6079, 0.0752, 0.8486], ["O", 0.4398, 0.8315, 0.9184], ["O", 0.4918, 0.5299, 0.6186], ["Sr", 0.4073, 0.6115, 0.8381], ["Sr", 0.3586, 0.9371, 0.6609], ["O", 0.3531, 0.1943, 0.959], ["Be", 0.942, 0.5714, 0.8948], ["O", 0.7909, 0.0006, 0.6605], ["O", 0.6803, 0.354, 0.6238], ["Be", 0.4561, 0.4435, 0.8876], ["O", 0.1944, 0.3839, 0.6187], ["Sr", 0.9271, 0.1459, 0.8209], ["Be", 0.71, 0.9831, 0.6314], ["Be", 0.6397, 0.1503, 0.9564], ["O", 0.4967, 0.647, 0.7469], ["Be", 0.34, 0.5115, 0.6295], ["Be", 0.8205, 0.5384, 0.6911], ["Be", 0.1634, 0.6706, 0.9573], ["Sr", 0.3726, 0.5817, 0.9297], ["O", 0.0089, 0.0075, 0.6221], ["O", 0.8859, 0.6301, 0.8718], ["Be", 0.6776, 0.641, 0.9482], ["O", 0.3051, 0.1689, 0.6238], ["O", 0.7557, 0.7695, 0.7665], ["Be", 0.4993, 0.2225, 0.9471], ["Sr", 0.3925, 0.3611, 0.7814], ["Be", 0.4063, 0.7265, 0.751], ["Be", 0.7005, 0.8816, 0.8514], ["Be", 0.1907, 0.1708, 0.9572], ["Be", 0.7839, 0.5036, 0.634], ["O", 0.0687, 0.4799, 0.8278], ["Be", 0.9868, 0.4891, 0.798], ["O", 0.1529, 0.9457, 0.8953], ["O", 0.6224, 0.1714, 0.7724], ["O", 0.111, 0.1635, 0.7134], ["Sr", 0.3627, 0.1551, 0.8868], ["O", 0.0496, 0.4041, 0.7789], ["Be", 0.6884, 0.9501, 0.6855], ["O", 0.347, 0.6755, 0.6201], ["Sr", 0.9135, 0.9656, 0.737], ["O", 0.0555, 0.0365, 0.9612], ["O", 0.2995, 0.5214, 0.7933], ["O", 0.5453, 0.9637, 0.6231], ["O", 0.5153, 0.5009, 0.9603], ["O", 0.1567, 0.6841, 0.6618], ["Be", 0.1852, 0.6889, 0.6295], ["Sr", 0.9967, 0.8291, 0.9333], ["O", 0.0958, 0.1837, 0.6573], ["Be", 0.9561, 0.7231, 0.7153], ["O", 0.5633, 0.4942, 0.8183], ["Sr", 0.2635, 0.8097, 0.8872], ["Be", 0.9665, 0.2663, 0.7607], ["O", 0.2509, 0.6561, 0.7528], ["Sr", 0.7952, 0.6418, 0.8016], ["Sr", 0.0016, 0.796, 0.6506], ["O", 0.7351, 0.8496, 0.8814], ["Sr", 0.6883, 0.9749, 0.9188], ["O", 0.2434, 0.4211, 0.7386], ["O", 0.6644, 0.7847, 0.9567], ["Sr", 0.9858, 0.8836, 0.8605], ["O", 0.8963, 0.1192, 0.7724], ["Be", 0.7167, 0.2495, 0.7969], ["O", 0.8406, 0.1285, 0.6201], ["Be", 0.4452, 0.5662, 0.6808], ["Be", 0.3909, 0.5248, 0.7244], ["O", 0.5613, 0.1855, 0.9217], ["O", 0.2065, 0.8355, 0.6194], ["Be", 0.1571, 0.127, 0.6338], ["O", 0.669, 0.4065, 0.6984], ["O", 0.8195, 0.4119, 0.7958], ["O", 0.3262, 0.7133, 0.964], ["O", 0.0501, 0.6617, 0.8011], ["Sr", 0.2157, 0.8405, 0.7682], ["Be", 0.3421, 0.0837, 0.8259], ["Be", 0.1302, 0.1213, 0.6853], ["O", 0.0635, 0.6319, 0.9138], ["O", 0.493, 0.603, 0.8855], ["O", 0.8415, 0.7099, 0.6931], ["O", 0.3718, 0.1184, 0.7945], ["Be", 0.4184, 0.8943, 0.8284], ["O", 0.6227, 0.2785, 0.9675], ["O", 0.4631, 0.4623, 0.7047], ["Be", 0.498, 0.8034, 0.6219], ["Be", 0.1114, 0.2914, 0.7248], ["Be", 0.3882, 0.3607, 0.9474], ["O", 0.1674, 0.2941, 0.8205], ["O", 0.1776, 0.0107, 0.6795], ["O", 0.7906, 0.174, 0.9585]]}, "structure_after_r2scan": {"lattice_angstrom": [[9.567, 5.524, 0.0], [-9.567, 5.524, 0.0], [0.0, 0.0, 48.123]], "sites_fractional": [["Ga", 0.0026, 0.5052, 0.583], ["Ga", 0.1718, 0.8363, 0.5826], ["Ga", 0.9977, 0.9996, 0.5833], ["Ga", 0.1651, 0.3376, 0.5824], ["Ga", 0.3285, 0.6634, 0.5801], ["Ga", 0.3281, 0.1679, 0.5861], ["Ga", 0.4958, 0.5006, 0.5814], ["Ga", 0.6664, 0.8304, 0.5797], ["Ga", 0.5038, 0.0002, 0.5844], ["Ga", 0.6652, 0.3348, 0.5854], ["Ga", 0.8256, 0.6627, 0.5834], ["Ga", 0.8361, 0.1666, 0.5826], ["N", 0.1673, 0.6693, 0.5679], ["N", 0.3398, 0.0073, 0.571], ["N", 0.1637, 0.1673, 0.5702], ["N", 0.3316, 0.5004, 0.5676], ["N", 0.4988, 0.8337, 0.5691], ["N", 0.4971, 0.3319, 0.5712], ["N", 0.6649, 0.6649, 0.5682], ["N", 0.8327, 0.998, 0.5689], ["N", 0.6673, 0.1684, 0.5713], ["N", 0.8312, 0.4995, 0.5703], ["N", 0.998, 0.8311, 0.5713], ["N", 0.9971, 0.3354, 0.5697], ["Ga", 0.1664, 0.6669, 0.5283], ["Ga", 0.335, 0.0019, 0.5299], ["Ga", 0.1669, 0.167, 0.5296], ["Ga", 0.3331, 0.4999, 0.5281], ["Ga", 0.4994, 0.8338, 0.5286], ["Ga", 0.4994, 0.3322, 0.53], ["Ga", 0.6667, 0.666, 0.5282], ["Ga", 0.8341, 0.0002, 0.5286], ["Ga", 0.6665, 0.1672, 0.5299], ["Ga", 0.8329, 0.4997, 0.5296], ["Ga", 0.9994, 0.8328, 0.5298], ["Ga", 0.9999, 0.334, 0.5292], ["N", 0.0, 0.5, 0.5158], ["N", 0.1667, 0.8333, 0.5158], ["N", 0.0, 0.0, 0.5158], ["N", 0.1667, 0.3333, 0.5158], ["N", 0.3333, 0.6667, 0.5158], ["N", 0.3333, 0.1667, 0.5158], ["N", 0.5, 0.5, 0.5158], ["N", 0.6667, 0.8333, 0.5158], ["N", 0.5, 0.0, 0.5158], ["N", 0.6667, 0.3333, 0.5158], ["N", 0.8333, 0.6667, 0.5158], ["N", 0.8333, 0.1667, 0.5158], ["Ga", 0.0, 0.5, 0.4751], ["Ga", 0.1667, 0.8333, 0.4751], ["Ga", 0.0, 0.0, 0.4751], ["Ga", 0.1667, 0.3333, 0.4751], ["Ga", 0.3333, 0.6667, 0.4751], ["Ga", 0.3333, 0.1667, 0.4751], ["Ga", 0.5, 0.5, 0.4751], ["Ga", 0.6667, 0.8333, 0.4751], ["Ga", 0.5, 0.0, 0.4751], ["Ga", 0.6667, 0.3333, 0.4751], ["Ga", 0.8333, 0.6667, 0.4751], ["Ga", 0.8333, 0.1667, 0.4751], ["N", 0.1667, 0.6667, 0.4618], ["N", 0.3333, 1.0, 0.4618], ["N", 0.1667, 0.1667, 0.4618], ["N", 0.3333, 0.5, 0.4618], ["N", 0.5, 0.8333, 0.4618], ["N", 0.5, 0.3333, 0.4618], ["N", 0.6667, 0.6667, 0.4618], ["N", 0.8333, 1.0, 0.4618], ["N", 0.6667, 0.1667, 0.4618], ["N", 0.8333, 0.5, 0.4618], ["N", 0.0, 0.8333, 0.4618], ["N", 1.0, 0.3333, 0.4618], ["Ga", 0.1667, 0.6667, 0.4211], ["Ga", 0.3333, 1.0, 0.4211], ["Ga", 0.1667, 0.1667, 0.4211], ["Ga", 0.3333, 0.5, 0.4211], ["Ga", 0.5, 0.8333, 0.4211], ["Ga", 0.5, 0.3333, 0.4211], ["Ga", 0.6667, 0.6667, 0.4211], ["Ga", 0.8333, 1.0, 0.4211], ["Ga", 0.6667, 0.1667, 0.4211], ["Ga", 0.8333, 0.5, 0.4211], ["Ga", 0.0, 0.8333, 0.4211], ["Ga", 1.0, 0.3333, 0.4211], ["N", 0.0, 0.5, 0.4078], ["N", 0.1667, 0.8333, 0.4078], ["N", 0.0, 0.0, 0.4078], ["N", 0.1667, 0.3333, 0.4078], ["N", 0.3333, 0.6667, 0.4078], ["N", 0.3333, 0.1667, 0.4078], ["N", 0.5, 0.5, 0.4078], ["N", 0.6667, 0.8333, 0.4078], ["N", 0.5, 0.0, 0.4078], ["N", 0.6667, 0.3333, 0.4078], ["N", 0.8333, 0.6667, 0.4078], ["N", 0.8333, 0.1667, 0.4078], ["Ga", 0.0, 0.5, 0.3672], ["Ga", 0.1667, 0.8333, 0.3672], ["Ga", 0.0, 0.0, 0.3672], ["Ga", 0.1667, 0.3333, 0.3672], ["Ga", 0.3333, 0.6667, 0.3672], ["Ga", 0.3333, 0.1667, 0.3672], ["Ga", 0.5, 0.5, 0.3672], ["Ga", 0.6667, 0.8333, 0.3672], ["Ga", 0.5, 0.0, 0.3672], ["Ga", 0.6667, 0.3333, 0.3672], ["Ga", 0.8333, 0.6667, 0.3672], ["Ga", 0.8333, 0.1667, 0.3672], ["N", 0.1667, 0.6667, 0.3539], ["N", 0.3333, 1.0, 0.3539], ["N", 0.1667, 0.1667, 0.3539], ["N", 0.3333, 0.5, 0.3539], ["N", 0.5, 0.8333, 0.3539], ["N", 0.5, 0.3333, 0.3539], ["N", 0.6667, 0.6667, 0.3539], ["N", 0.8333, 1.0, 0.3539], ["N", 0.6667, 0.1667, 0.3539], ["N", 0.8333, 0.5, 0.3539], ["N", 0.0, 0.8333, 0.3539], ["N", 1.0, 0.3333, 0.3539], ["H", 0.3333, 1.0, 0.3327], ["H", 0.1667, 0.1667, 0.3327], ["H", 0.3333, 0.5, 0.3327], ["H", 0.5, 0.8333, 0.3327], ["H", 0.6667, 0.6667, 0.3327], ["H", 0.6667, 0.1667, 0.3327], ["H", 0.8333, 0.5, 0.3327], ["H", 0.0, 0.8333, 0.3327], ["H", 1.0, 0.3333, 0.3327], ["Ga", 0.0101, 0.4999, 0.0024], ["Ga", 0.1606, 0.834, 0.0003], ["Ga", 0.0038, 0.0058, 0.9996], ["Ga", 0.1735, 0.3372, 0.999], ["Ga", 0.3359, 0.6714, 0.0017], ["Ga", 0.3376, 0.1698, 0.0004], ["Ga", 0.5028, 0.5036, 0.9989], ["Ga", 0.6722, 0.827, 0.9956], ["Ga", 0.4975, 0.9914, 0.0021], ["Ga", 0.6593, 0.327, 0.0033], ["Ga", 0.8277, 0.6589, 0.9989], ["Ga", 0.8325, 0.1662, 0.9977], ["N", 0.1696, 0.6719, 0.0154], ["N", 0.3325, 0.9998, 0.0126], ["N", 0.1721, 0.1702, 0.0139], ["N", 0.3356, 0.5038, 0.0128], ["N", 0.5078, 0.8314, 0.0133], ["N", 0.4982, 0.3363, 0.0142], ["N", 0.6668, 0.664, 0.0138], ["N", 0.8329, 0.0001, 0.0112], ["N", 0.6649, 0.1613, 0.0144], ["N", 0.8349, 0.4936, 0.0127], ["N", 0.9936, 0.8322, 0.0127], ["N", 0.0023, 0.3276, 0.0126], ["Ga", 0.1675, 0.6679, 0.0549], ["Ga", 0.3329, 0.0, 0.0538], ["Ga", 0.1672, 0.1673, 0.0539], ["Ga", 0.3338, 0.5002, 0.0536], ["Ga", 0.5022, 0.8326, 0.0537], ["Ga", 0.499, 0.3343, 0.0544], ["Ga", 0.6665, 0.6669, 0.0535], ["Ga", 0.8322, 0.9993, 0.0525], ["Ga", 0.6672, 0.1656, 0.0544], ["Ga", 0.8339, 0.5002, 0.0538], ["Ga", 0.9985, 0.833, 0.0534], ["Ga", 0.0001, 0.3312, 0.0535], ["N", 0.0, 0.5, 0.0673], ["N", 0.1667, 0.8333, 0.0673], ["N", 0.0, 0.0, 0.0673], ["N", 0.1667, 0.3333, 0.0673], ["N", 0.3333, 0.6667, 0.0673], ["N", 0.3333, 0.1667, 0.0673], ["N", 0.5, 0.5, 0.0673], ["N", 0.6667, 0.8333, 0.0673], ["N", 0.5, 0.0, 0.0673], ["N", 0.6667, 0.3333, 0.0673], ["N", 0.8333, 0.6667, 0.0673], ["N", 0.8333, 0.1667, 0.0673], ["Ga", 0.0, 0.5, 0.1079], ["Ga", 0.1667, 0.8333, 0.1079], ["Ga", 0.0, 0.0, 0.1079], ["Ga", 0.1667, 0.3333, 0.1079], ["Ga", 0.3333, 0.6667, 0.1079], ["Ga", 0.3333, 0.1667, 0.1079], ["Ga", 0.5, 0.5, 0.1079], ["Ga", 0.6667, 0.8333, 0.1079], ["Ga", 0.5, 0.0, 0.1079], ["Ga", 0.6667, 0.3333, 0.1079], ["Ga", 0.8333, 0.6667, 0.1079], ["Ga", 0.8333, 0.1667, 0.1079], ["N", 0.1667, 0.6667, 0.1212], ["N", 0.3333, 1.0, 0.1212], ["N", 0.1667, 0.1667, 0.1212], ["N", 0.3333, 0.5, 0.1212], ["N", 0.5, 0.8333, 0.1212], ["N", 0.5, 0.3333, 0.1212], ["N", 0.6667, 0.6667, 0.1212], ["N", 0.8333, 1.0, 0.1212], ["N", 0.6667, 0.1667, 0.1212], ["N", 0.8333, 0.5, 0.1212], ["N", 0.0, 0.8333, 0.1212], ["N", 1.0, 0.3333, 0.1212], ["Ga", 0.1667, 0.6667, 0.1619], ["Ga", 0.3333, 1.0, 0.1619], ["Ga", 0.1667, 0.1667, 0.1619], ["Ga", 0.3333, 0.5, 0.1619], ["Ga", 0.5, 0.8333, 0.1619], ["Ga", 0.5, 0.3333, 0.1619], ["Ga", 0.6667, 0.6667, 0.1619], ["Ga", 0.8333, 1.0, 0.1619], ["Ga", 0.6667, 0.1667, 0.1619], ["Ga", 0.8333, 0.5, 0.1619], ["Ga", 0.0, 0.8333, 0.1619], ["Ga", 1.0, 0.3333, 0.1619], ["N", 0.0, 0.5, 0.1752], ["N", 0.1667, 0.8333, 0.1752], ["N", 0.0, 0.0, 0.1752], ["N", 0.1667, 0.3333, 0.1752], ["N", 0.3333, 0.6667, 0.1752], ["N", 0.3333, 0.1667, 0.1752], ["N", 0.5, 0.5, 0.1752], ["N", 0.6667, 0.8333, 0.1752], ["N", 0.5, 0.0, 0.1752], ["N", 0.6667, 0.3333, 0.1752], ["N", 0.8333, 0.6667, 0.1752], ["N", 0.8333, 0.1667, 0.1752], ["Ga", 0.0, 0.5, 0.2159], ["Ga", 0.1667, 0.8333, 0.2159], ["Ga", 0.0, 0.0, 0.2159], ["Ga", 0.1667, 0.3333, 0.2159], ["Ga", 0.3333, 0.6667, 0.2159], ["Ga", 0.3333, 0.1667, 0.2159], ["Ga", 0.5, 0.5, 0.2159], ["Ga", 0.6667, 0.8333, 0.2159], ["Ga", 0.5, 0.0, 0.2159], ["Ga", 0.6667, 0.3333, 0.2159], ["Ga", 0.8333, 0.6667, 0.2159], ["Ga", 0.8333, 0.1667, 0.2159], ["N", 0.1667, 0.6667, 0.2292], ["N", 0.3333, 1.0, 0.2292], ["N", 0.1667, 0.1667, 0.2292], ["N", 0.3333, 0.5, 0.2292], ["N", 0.5, 0.8333, 0.2292], ["N", 0.5, 0.3333, 0.2292], ["N", 0.6667, 0.6667, 0.2292], ["N", 0.8333, 1.0, 0.2292], ["N", 0.6667, 0.1667, 0.2292], ["N", 0.8333, 0.5, 0.2292], ["N", 0.0, 0.8333, 0.2292], ["N", 1.0, 0.3333, 0.2292], ["H", 0.3333, 1.0, 0.2504], ["H", 0.1667, 0.1667, 0.2504], ["H", 0.3333, 0.5, 0.2504], ["H", 0.5, 0.8333, 0.2504], ["H", 0.6667, 0.6667, 0.2504], ["H", 0.6667, 0.1667, 0.2504], ["H", 0.8333, 0.5, 0.2504], ["H", 0.0, 0.8333, 0.2504], ["H", 1.0, 0.3333, 0.2504], ["O", 0.6442, 0.168, 0.8745], ["Be", 0.9286, 0.0862, 0.6416], ["Be", 0.6205, 0.6497, 0.7533], ["Be", 0.017, 0.5296, 0.6524], ["Be", 0.5299, 0.7709, 0.7185], ["O", 0.6413, 0.8142, 0.6194], ["O", 0.0338, 0.561, 0.619], ["Be", 0.1857, 0.9518, 0.7083], ["O", 0.2436, 0.7455, 0.8373], ["Be", 0.4467, 0.0701, 0.7878], ["O", 0.2164, 0.3328, 0.9612], ["O", 0.0281, 0.4, 0.6628], ["Sr", 0.4675, 0.362, 0.6585], ["Be", 0.6148, 0.7046, 0.895], ["O", 0.3937, 0.0302, 0.8446], ["O", 0.0599, 0.5208, 0.9653], ["Sr", 0.741, 0.3892, 0.8445], ["O", 0.6666, 0.1614, 0.8212], ["Be", 0.4036, 0.8487, 0.9479], ["O", 0.3272, 0.9567, 0.7122], ["Be", 0.7125, 0.5434, 0.8909], ["O", 0.5126, 0.9916, 0.9625], ["Be", 0.2205, 0.2486, 0.837], ["O", 0.4978, 0.8752, 0.7371], ["Be", 0.1501, 0.4185, 0.8047], ["O", 0.4004, 0.6616, 0.7003], ["O", 0.5311, 0.9006, 0.8452], ["O", 0.7726, 0.6385, 0.6219], ["O", 0.3476, 0.3698, 0.9144], ["O", 0.8633, 0.5208, 0.6606], ["Be", 0.5773, 0.4596, 0.7174], ["Be", 0.4973, 0.423, 0.8462], ["Sr", 0.844, 0.4367, 0.9444], ["O", 0.5681, 0.4438, 0.8749], ["Sr", 0.7531, 0.3438, 0.739], ["O", 0.5958, 0.6483, 0.6642], ["O", 0.6813, 0.8422, 0.7044], ["O", 0.6178, 0.5054, 0.7485], ["Be", 0.6347, 0.2628, 0.8967], ["O", 0.311, 0.4688, 0.6608], ["Be", 0.1421, 0.3629, 0.6522], ["O", 0.7635, 0.4194, 0.8984], ["O", 0.784, 0.9384, 0.8307], ["O", 0.7934, 0.6195, 0.9619], ["Be", 0.7045, 0.7338, 0.687], ["O", 0.9194, 0.5747, 0.7166], ["O", 0.9608, 0.2935, 0.7277], ["Be", 0.2114, 0.5114, 0.7643], ["Sr", 0.6367, 0.932, 0.7881], ["O", 0.6915, 0.6429, 0.9133], ["Be", 0.4688, 0.9617, 0.7155], ["O", 0.3418, 0.3721, 0.854], ["O", 0.0558, 0.8608, 0.7274], ["Sr", 0.7795, 0.2528, 0.6625], ["Be", 0.626, 0.6588, 0.6323], ["Be", 0.1139, 0.6336, 0.8227], ["O", 0.1916, 0.0989, 0.8424], ["Sr", 0.1376, 0.5645, 0.706], ["O", 0.4096, 0.9172, 0.7956], ["O", 0.5804, 0.019, 0.6901], ["O", 0.1374, 0.7993, 0.9627], ["Be", 0.5643, 0.0742, 0.8472], ["O", 0.3908, 0.8271, 0.9171], ["O", 0.4852, 0.5305, 0.6187], ["Sr", 0.3714, 0.6188, 0.8401], ["Sr", 0.3517, 0.9483, 0.661], ["O", 0.34, 0.1939, 0.96], ["Be", 0.9169, 0.5519, 0.89], ["O", 0.7818, 0.006, 0.6607], ["O", 0.676, 0.354, 0.624], ["Be", 0.4352, 0.4575, 0.8886], ["O", 0.1887, 0.3855, 0.6185], ["Sr", 0.9056, 0.1816, 0.8212], ["Be", 0.7038, 0.9856, 0.6314], ["Be", 0.64, 0.1438, 0.9619], ["O", 0.4854, 0.6529, 0.7459], ["Be", 0.3338, 0.513, 0.6294], ["Be", 0.8084, 0.5393, 0.6913], ["Be", 0.1622, 0.6766, 0.962], ["Sr", 0.2561, 0.5482, 0.9215], ["O", 0.002, 0.0083, 0.6223], ["O", 0.8637, 0.6303, 0.8712], ["Be", 0.6626, 0.6382, 0.9482], ["O", 0.2985, 0.1673, 0.6243], ["O", 0.7409, 0.7729, 0.7673], ["Be", 0.4816, 0.2197, 0.9466], ["Sr", 0.3784, 0.3487, 0.782], ["Be", 0.3952, 0.7322, 0.7503], ["Be", 0.6688, 0.8958, 0.8521], ["Be", 0.1862, 0.1782, 0.9579], ["Be", 0.777, 0.5048, 0.6342], ["O", 0.0589, 0.471, 0.8255], ["Be", 0.9741, 0.4758, 0.7954], ["O", 0.1021, 0.9403, 0.8967], ["O", 0.577, 0.1718, 0.7705], ["O", 0.1021, 0.1634, 0.7137], ["Sr", 0.3102, 0.1567, 0.8884], ["O", 0.0489, 0.4057, 0.7766], ["Be", 0.6789, 0.9572, 0.6858], ["O", 0.3429, 0.6779, 0.6201], ["Sr", 0.897, 0.973, 0.7386], ["O", 0.05, 0.0454, 0.9627], ["O", 0.299, 0.5259, 0.7926], ["O", 0.5401, 0.9662, 0.6234], ["O", 0.5067, 0.5045, 0.9602], ["O", 0.1489, 0.6868, 0.6619], ["Be", 0.18, 0.6931, 0.6299], ["Sr", 0.9577, 0.8364, 0.9358], ["O", 0.0876, 0.1858, 0.6573], ["Be", 0.9393, 0.7221, 0.7159], ["O", 0.571, 0.4501, 0.8187], ["Sr", 0.2179, 0.8122, 0.8852], ["Be", 0.9531, 0.2686, 0.7596], ["O", 0.2404, 0.6582, 0.7525], ["Sr", 0.78, 0.6047, 0.7913], ["Sr", 0.9927, 0.795, 0.651], ["O", 0.6993, 0.8532, 0.8817], ["Sr", 0.6268, 0.9896, 0.9095], ["O", 0.2341, 0.4255, 0.737], ["O", 0.6847, 0.7916, 0.9589], ["Sr", 0.9372, 0.8813, 0.8602], ["O", 0.861, 0.1258, 0.7722], ["Be", 0.6826, 0.2376, 0.7939], ["O", 0.8351, 0.1301, 0.62], ["Be", 0.4359, 0.5726, 0.6803], ["Be", 0.3818, 0.5301, 0.7237], ["O", 0.516, 0.1948, 0.9177], ["O", 0.203, 0.8389, 0.6195], ["Be", 0.1499, 0.1257, 0.6343], ["O", 0.6552, 0.4069, 0.6976], ["O", 0.8083, 0.3896, 0.7914], ["O", 0.3192, 0.7081, 0.9643], ["O", 0.023, 0.6441, 0.7989], ["Sr", 0.1931, 0.8342, 0.7684], ["Be", 0.3007, 0.0742, 0.8266], ["Be", 0.1181, 0.1212, 0.6853], ["O", 0.05, 0.5789, 0.9039], ["O", 0.4581, 0.6098, 0.8873], ["O", 0.8272, 0.7087, 0.6931], ["O", 0.3275, 0.102, 0.795], ["Be", 0.3816, 0.8903, 0.8284], ["O", 0.6108, 0.2678, 0.9663], ["O", 0.4562, 0.4693, 0.7044], ["Be", 0.4928, 0.8063, 0.6221], ["Be", 0.1028, 0.2935, 0.724], ["Be", 0.372, 0.3872, 0.9461], ["O", 0.149, 0.282, 0.8142], ["O", 0.163, 0.0094, 0.6792], ["O", 0.792, 0.1823, 0.9605]]}, "definitions": "The barrier for holes is the channel's valence edge less the insulator's, and that for electrons is the insulator's conduction edge less the channel's. By our own rule, the glass's valence edge passes over one filled level for every 20 anions, which in oxides usually puts it 0.2 to 0.7 eV under the highest, and with nitrogen can put it further. Its conduction edge passes over up to as many empty levels that are spread over fewer than ten atoms.", "run_times": ["r²SCAN and HSE06 on the channel's crystal (4 atoms): 11 s on 16 vCPUs (Intel Xeon).", "melt, quench and vibrations of the glass with PET-MAD, 6 runs (132 atoms): 1,200 to 2,584 s each on 4 vCPUs (AMD EPYC, Intel Xeon).", "r²SCAN relaxation of the glass in the DFT code, 6 runs (132 atoms): 157 to 358 s each on 16 vCPUs (AMD EPYC, Intel Xeon).", "levels of the glass in the DFT code, once with HSE06 and twice with dielectric-dependent PBE0, 6 runs (132 atoms): 187 to 289 s each on 16 vCPUs (AMD EPYC, Intel Xeon).", "melt and quench of the insulator on the channel with PET-MAD, 10 runs (317 atoms): 749 to 1,668 s each on 16 vCPUs (AMD EPYC, Intel Xeon).", "r²SCAN relaxation of the stack in the DFT code, 10 runs (407 atoms): 476 to 1,625 s each on 16 vCPUs (AMD EPYC, Intel Xeon)."]}